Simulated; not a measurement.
{"material": "Zn₀.₆₂₅Mg₀.₃₇₅S/GaAs₀.₅₆₂₅P₀.₄₃₇₅ on ZnS₀.₄₃₇₅Se₀.₅₆₂₅(110)", "family": "junctions between semiconductors of different families", "design": {"substrate": "ZnS0.4375Se0.5625", "face": "110", "first": "Zn0.625Mg0.375S", "second": "GaAs0.5625P0.4375"}, "junction": "Zn₀.₆₂₅Mg₀.₃₇₅S/GaAs₀.₅₆₂₅P₀.₄₃₇₅ on ZnS₀.₄₃₇₅Se₀.₅₆₂₅(110)", "substrate": "ZnS0.4375Se0.5625", "face": "110", "method": "VASP. Each layer is strained to the substrate's lattice and relaxed in r²SCAN+rVV10. Its band edges are HSE06's, plus the shift that spin–orbit coupling gives the valence edge in r²SCAN. A superlattice of the two, relaxed in r²SCAN, lines them up. An alloy's conduction edge is the centre of its lowest unfolded valley. Its valence edge comes from the centre of its cell's three top levels, split again by the standard three-band formula, with its parents' calculated splitting under this strain and the cell's own strength of spin–orbit coupling.", "check_against_measurements": {"summary": "Against 14 measured junctions between families, the barrier for holes missed by 0.38 eV on average and by up to 0.75. Ten have germanium or its tin alloy as one side, six of them from one laboratory, and all ten steps came out too large in size. Only two join a III–V to a II–VI, and both came out about 0.2 eV too small. The other two, with silicon and copper chloride, came out 0.6 eV too small, and silicon-rich layers were left out of these rules after that was seen. Ten were measured on (001), where the offset depends on the interface's make-up, and all were calculated on (110). Barriers for electrons missed by 0.34 on average, their changes were no better than predicting none, and the gaps weren't scored.", "properties": {"barrier for holes": {"bar": "missed, with values 0.38 eV off on average against a bar of 0.34, though its error in a change is 0.17 where predicting no change has 0.49", "least_change_taken_as_resolved": "0.65 eV"}}, "failed": {"barrier for electrons": "an error in a change of 0.34 eV, against a bar of 0.17 and 0.33 for predicting no change"}}, "limits": "The atoms are at rest and the interfaces abrupt. Each layer is taken as coherent and uniform, whether or not it could be grown so. This method's gaps are mostly too small, by up to about 0.3 eV in cubic III–V compounds, 0.5 in cubic II–VI ones and 0.9 in ZnO, so it can close a narrow gap that is really open. Real interfaces between families mix and dope each other, which is left out. Against the centre of the top levels in cells of 256 atoms, in r²SCAN without spin–orbit coupling, an alloy's valence edge was mostly within 0.04 eV, but up to 0.12 too low in alloys of very unlike anions, whose highest, partly localised level lay up to 0.18 above it. The small cell also mixes the valleys, so the conduction edge can lie 0.3 eV above the cell's lowest level, and is then uncertain by about 0.1.", "definition": "A barrier is the step in energy that a carrier meets in passing from the first layer into the second, as the mean of the superlattice's two interfaces. For electrons it is the second layer's conduction edge less the first's, and for holes the first layer's valence edge less the second's.", "barriers_eV": {"HSE06": {"electrons": 0.13, "holes": -1.73}, "HSE06 with spin–orbit coupling": {"electrons": 0.13, "holes": -1.792}}, "alignment_as_calculated": "of type II, with electrons in the first layer and holes in the second, whose edges lie 1.80 eV apart, though its smaller barrier is near enough to zero for the method's error to change the type", "first_layer": {"material": "Zn0.625Mg0.375S", "cell": "one special quasirandom structure of 32 atoms", "unstrained_a_by_Vegards_law_A": 5.475, "mean_strain_in_plane_percent": 0.93, "strain_along_growth_axis_percent": -0.72, "mean_tensile_stress_in_plane_GPa": 1.2, "mean_bond_lengths_A": {"Mg–S": 2.433, "Zn–S": 2.349}, "band_gap_eV": {"HSE06": 3.598, "HSE06 with spin–orbit coupling": 3.59}, "HSE06_valleys_above_conduction_edge_eV": {"Γ": [0.0], "X": [0.82, 0.82, 0.8], "Δ": [1.0, 1.0, 0.98], "L": [1.31, 1.3, 1.42, 1.42]}, "splitting_of_top_two_valence_bands_from_its_parents_under_this_strain_eV": 0.072, "small_cells_own_highest_level_above_the_valence_edge_eV": -0.003, "structure_before_relaxing": {"cell_A": [[7.815, 0.0, 0.0], [0.0, 11.052, 0.0], [0.0, 0.0, 7.7]], "symbols": ["Zn", "S", "Zn", "S", "Zn", "S", "Zn", "S", "Zn", "S", "Zn", "S", "Mg", "S", "Mg", "S", "Zn", "S", "Zn", "S", "Mg", "S", "Zn", "S", "Mg", "S", "Zn", "S", "Mg", "S", "Mg", "S"], "positions_A": [[0.0, 0.0, 0.962], [0.0, 1.382, 2.887], [1.954, 2.763, 2.887], [1.954, 4.144, 0.962], [0.0, 0.0, 4.812], [0.0, 1.382, 6.737], [1.954, 2.763, 6.737], [1.954, 4.144, 4.812], [0.0, 5.526, 0.962], [0.0, 6.908, 2.887], [1.954, 8.289, 2.887], [1.954, 9.67, 0.962], [0.0, 5.526, 4.812], [0.0, 6.908, 6.737], [1.954, 8.289, 6.737], [1.954, 9.67, 4.812], [3.907, 0.0, 0.962], [3.907, 1.382, 2.887], [5.861, 2.763, 2.887], [5.861, 4.144, 0.962], [3.907, 0.0, 4.812], [3.907, 1.382, 6.737], [5.861, 2.763, 6.737], [5.861, 4.144, 4.812], [3.907, 5.526, 0.962], [3.907, 6.908, 2.887], [5.861, 8.289, 2.887], [5.861, 9.67, 0.962], [3.907, 5.526, 4.812], [3.907, 6.908, 6.737], [5.861, 8.289, 6.737], [5.861, 9.67, 4.812]]}, "structure_after_relaxing": {"cell_A": [[7.815, 0.0, 0.0], [0.0, 11.052, 0.0], [0.0, 0.0, 7.687]], "symbols": ["Zn", "S", "Zn", "S", "Zn", "S", "Zn", "S", "Zn", "S", "Zn", "S", "Mg", "S", "Mg", "S", "Zn", "S", "Zn", "S", "Mg", "S", "Zn", "S", "Mg", "S", "Zn", "S", "Mg", "S", "Mg", "S"], "positions_A": [[0.0, 0.031, 0.98], [0.0, 1.391, 2.88], [1.932, 2.722, 2.858], [1.891, 4.098, 0.969], [0.0, 0.025, 4.78], [0.0, 1.361, 6.725], [1.933, 2.719, 6.751], [1.957, 4.024, 4.799], [0.0, 5.488, 0.996], [0.0, 6.952, 2.835], [1.93, 8.33, 2.858], [1.953, 9.768, 1.008], [-0.0, 5.46, 4.795], [-0.0, 6.838, 6.786], [1.926, 8.301, 6.749], [1.891, 9.7, 4.757], [3.908, 0.036, 0.982], [3.908, 1.457, 2.822], [5.883, 2.722, 2.858], [5.924, 4.098, 0.969], [3.907, 0.026, 4.781], [3.908, 1.426, 6.786], [5.882, 2.719, 6.751], [5.858, 4.024, 4.799], [3.908, 5.492, 0.979], [3.907, 7.027, 2.875], [5.885, 8.33, 2.858], [5.862, 9.768, 1.008], [3.907, 5.482, 4.771], [3.907, 6.914, 6.717], [5.888, 8.301, 6.749], [5.924, 9.7, 4.757]]}}, "second_layer": {"material": "GaAs0.5625P0.4375", "cell": "one special quasirandom structure of 32 atoms", "unstrained_a_by_Vegards_law_A": 5.557, "mean_strain_in_plane_percent": -0.56, "strain_along_growth_axis_percent": 0.24, "mean_tensile_stress_in_plane_GPa": -1.0, "mean_bond_lengths_A": {"Ga–As": 2.43, "Ga–P": 2.361}, "band_gap_eV": {"HSE06": 1.999, "HSE06 with spin–orbit coupling": 1.927}, "HSE06_valleys_above_conduction_edge_eV": {"Δ": [0.06, 0.06, 0.0], "L": [0.08, 0.08, 0.01, 0.0], "X": [0.07, 0.07, 0.03], "Γ": [0.04]}, "splitting_of_top_two_valence_bands_from_its_parents_under_this_strain_eV": 0.042, "small_cells_own_highest_level_above_the_valence_edge_eV": 0.006, "structure_before_relaxing": {"cell_A": [[7.815, 0.0, 0.0], [0.0, 11.052, 0.0], [0.0, 0.0, 7.885]], "symbols": ["Ga", "As", "Ga", "As", "Ga", "P", "Ga", "As", "Ga", "As", "Ga", "As", "Ga", "P", "Ga", "P", "Ga", "As", "Ga", "As", "Ga", "As", "Ga", "P", "Ga", "As", "Ga", "P", "Ga", "P", "Ga", "P"], "positions_A": [[0.0, 0.0, 0.986], [0.0, 1.382, 2.957], [1.954, 2.763, 2.957], [1.954, 4.144, 0.986], [0.0, 0.0, 4.928], [0.0, 1.382, 6.9], [1.954, 2.763, 6.9], [1.954, 4.144, 4.928], [0.0, 5.526, 0.986], [0.0, 6.908, 2.957], [1.954, 8.289, 2.957], [1.954, 9.67, 0.986], [0.0, 5.526, 4.928], [0.0, 6.908, 6.9], [1.954, 8.289, 6.9], [1.954, 9.67, 4.928], [3.907, 0.0, 0.986], [3.907, 1.382, 2.957], [5.861, 2.763, 2.957], [5.861, 4.144, 0.986], [3.907, 0.0, 4.928], [3.907, 1.382, 6.9], [5.861, 2.763, 6.9], [5.861, 4.144, 4.928], [3.907, 5.526, 0.986], [3.907, 6.908, 2.957], [5.861, 8.289, 2.957], [5.861, 9.67, 0.986], [3.907, 5.526, 4.928], [3.907, 6.908, 6.9], [5.861, 8.289, 6.9], [5.861, 9.67, 4.928]]}, "structure_after_relaxing": {"cell_A": [[7.815, 0.0, 0.0], [0.0, 11.052, 0.0], [0.0, 0.0, 7.878]], "symbols": ["Ga", "As", "Ga", "As", "Ga", "P", "Ga", "As", "Ga", "As", "Ga", "As", "Ga", "P", "Ga", "P", "Ga", "As", "Ga", "As", "Ga", "As", "Ga", "P", "Ga", "As", "Ga", "P", "Ga", "P", "Ga", "P"], "positions_A": [[-0.05, 0.002, 0.933], [-0.015, 1.352, 2.968], [1.952, 2.764, 2.955], [1.947, 4.154, 0.961], [-0.004, -0.046, 4.974], [-0.018, 1.354, 6.877], [1.908, 2.706, 6.891], [1.948, 4.153, 4.945], [-0.003, 5.588, 0.936], [-0.014, 6.924, 2.968], [1.946, 8.33, 3.007], [1.946, 9.655, 0.963], [-0.049, 5.54, 4.97], [-0.014, 6.93, 6.877], [1.954, 8.245, 6.843], [1.946, 9.657, 4.949], [3.959, -0.036, 0.976], [3.924, 1.355, 2.97], [5.865, 2.813, 3.008], [5.867, 4.152, 0.965], [3.909, -0.081, 4.934], [3.921, 1.357, 6.879], [5.903, 2.756, 6.843], [5.869, 4.155, 4.948], [3.91, 5.58, 0.93], [3.922, 6.927, 2.969], [5.87, 8.375, 2.955], [5.871, 9.654, 0.962], [3.958, 5.532, 4.977], [3.922, 6.93, 6.877], [5.862, 8.292, 6.89], [5.868, 9.655, 4.945]]}}, "superlattice_before_relaxing": {"cell_A": [[7.815, 0.0, 0.0], [0.0, 11.052, 0.0], [0.0, 0.0, 31.129]], "symbols": ["Zn", "S", "Zn", "S", "Zn", "S", "Zn", "S", "Zn", "S", "Zn", "S", "Mg", "S", "Mg", "S", "Zn", "S", "Zn", "S", "Mg", "S", "Zn", "S", "Mg", "S", "Zn", "S", "Mg", "S", "Mg", "S", "Zn", "S", "Zn", "S", "Zn", "S", "Zn", "S", "Zn", "S", "Zn", "S", "Mg", "S", "Mg", "S", "Zn", "S", "Zn", "S", "Mg", "S", "Zn", "S", "Mg", "S", "Zn", "S", "Mg", "S", "Mg", "S", "Ga", "As", "Ga", "As", "Ga", "P", "Ga", "As", "Ga", "As", "Ga", "As", "Ga", "P", "Ga", "P", "Ga", "As", "Ga", "As", "Ga", "As", "Ga", "P", "Ga", "As", "Ga", "P", "Ga", "P", "Ga", "P", "Ga", "As", "Ga", "As", "Ga", "P", "Ga", "As", "Ga", "As", "Ga", "As", "Ga", "P", "Ga", "P", "Ga", "As", "Ga", "As", "Ga", "As", "Ga", "P", "Ga", "As", "Ga", "P", "Ga", "P", "Ga", "P"], "positions_A": [[0.0, 0.031, 0.98], [0.0, 1.391, 2.88], [1.932, 2.722, 2.858], [1.891, 4.098, 0.969], [7.815, 0.025, 4.78], [0.0, 1.361, 6.725], [1.933, 2.719, 6.751], [1.957, 4.024, 4.799], [0.0, 5.488, 0.996], [0.0, 6.952, 2.835], [1.93, 8.33, 2.858], [1.953, 9.768, 1.008], [7.815, 5.46, 4.795], [7.815, 6.838, 6.786], [1.926, 8.301, 6.749], [1.891, 9.7, 4.757], [3.908, 0.036, 0.982], [3.908, 1.457, 2.822], [5.883, 2.722, 2.858], [5.924, 4.098, 0.969], [3.907, 0.026, 4.781], [3.908, 1.426, 6.786], [5.882, 2.719, 6.751], [5.858, 4.024, 4.799], [3.908, 5.492, 0.979], [3.907, 7.027, 2.875], [5.885, 8.33, 2.858], [5.862, 9.768, 1.008], [3.907, 5.482, 4.771], [3.907, 6.914, 6.717], [5.888, 8.301, 6.749], [5.924, 9.7, 4.757], [0.0, 0.031, 8.667], [0.0, 1.391, 10.566], [1.932, 2.722, 10.544], [1.891, 4.098, 8.655], [7.815, 0.025, 12.467], [0.0, 1.361, 14.412], [1.933, 2.719, 14.438], [1.957, 4.024, 12.486], [0.0, 5.488, 8.683], [0.0, 6.952, 10.522], [1.93, 8.33, 10.545], [1.953, 9.768, 8.695], [7.815, 5.46, 12.481], [7.815, 6.838, 14.473], [1.926, 8.301, 14.436], [1.891, 9.7, 12.443], [3.908, 0.036, 8.669], [3.908, 1.457, 10.509], [5.883, 2.722, 10.544], [5.924, 4.098, 8.655], [3.907, 0.026, 12.468], [3.908, 1.426, 14.473], [5.882, 2.719, 14.438], [5.858, 4.024, 12.486], [3.908, 5.492, 8.665], [3.907, 7.027, 10.562], [5.885, 8.33, 10.545], [5.862, 9.768, 8.695], [3.907, 5.482, 12.458], [3.907, 6.914, 14.403], [5.888, 8.301, 14.436], [5.924, 9.7, 12.443], [7.765, 0.002, 16.306], [7.8, 1.352, 18.342], [1.952, 2.764, 18.328], [1.947, 4.154, 16.335], [7.811, 11.006, 20.348], [7.797, 1.354, 22.251], [1.908, 2.706, 22.264], [1.948, 4.153, 20.319], [7.812, 5.588, 16.31], [7.8, 6.924, 18.342], [1.946, 8.33, 18.381], [1.946, 9.655, 16.337], [7.766, 5.54, 20.343], [7.801, 6.93, 22.25], [1.954, 8.245, 22.216], [1.946, 9.657, 20.322], [3.959, 11.016, 16.35], [3.924, 1.355, 18.343], [5.865, 2.813, 18.382], [5.867, 4.152, 16.338], [3.909, 10.971, 20.308], [3.921, 1.357, 22.253], [5.903, 2.756, 22.216], [5.869, 4.155, 20.321], [3.91, 5.58, 16.304], [3.922, 6.927, 18.342], [5.87, 8.375, 18.329], [5.871, 9.654, 16.336], [3.958, 5.532, 20.35], [3.922, 6.93, 22.25], [5.862, 8.292, 22.263], [5.868, 9.655, 20.318], [7.765, 0.002, 24.184], [7.8, 1.352, 26.219], [1.952, 2.764, 26.206], [1.947, 4.154, 24.213], [7.811, 11.006, 28.225], [7.797, 1.354, 30.128], [1.908, 2.706, 30.142], [1.948, 4.153, 28.196], [7.812, 5.588, 24.188], [7.8, 6.924, 26.219], [1.946, 8.33, 26.258], [1.946, 9.655, 24.214], [7.766, 5.54, 28.221], [7.801, 6.93, 30.128], [1.954, 8.245, 30.094], [1.946, 9.657, 28.2], [3.959, 11.016, 24.228], [3.924, 1.355, 26.221], [5.865, 2.813, 26.259], [5.867, 4.152, 24.216], [3.909, 10.971, 28.185], [3.921, 1.357, 30.13], [5.903, 2.756, 30.094], [5.869, 4.155, 28.199], [3.91, 5.58, 24.182], [3.922, 6.927, 26.22], [5.87, 8.375, 26.206], [5.871, 9.654, 24.213], [3.958, 5.532, 28.228], [3.922, 6.93, 30.128], [5.862, 8.292, 30.141], [5.868, 9.655, 28.196]]}, "superlattice_after_relaxing": {"cell_A": [[7.815, 0.0, 0.0], [0.0, 11.052, 0.0], [0.0, 0.0, 31.129]], "symbols": ["Zn", "S", "Zn", "S", "Zn", "S", "Zn", "S", "Zn", "S", "Zn", "S", "Mg", "S", "Mg", "S", "Zn", "S", "Zn", "S", "Mg", "S", "Zn", "S", "Mg", "S", "Zn", "S", "Mg", "S", "Mg", "S", "Zn", "S", "Zn", "S", "Zn", "S", "Zn", "S", "Zn", "S", "Zn", "S", "Mg", "S", "Mg", "S", "Zn", "S", "Zn", "S", "Mg", "S", "Zn", "S", "Mg", "S", "Zn", "S", "Mg", "S", "Mg", "S", "Ga", "As", "Ga", "As", "Ga", "P", "Ga", "As", "Ga", "As", "Ga", "As", "Ga", "P", "Ga", "P", "Ga", "As", "Ga", "As", "Ga", "As", "Ga", "P", "Ga", "As", "Ga", "P", "Ga", "P", "Ga", "P", "Ga", "As", "Ga", "As", "Ga", "P", "Ga", "As", "Ga", "As", "Ga", "As", "Ga", "P", "Ga", "P", "Ga", "As", "Ga", "As", "Ga", "As", "Ga", "P", "Ga", "As", "Ga", "P", "Ga", "P", "Ga", "P"], "positions_A": [[-0.004, -0.029, 0.894], [-0.004, 1.27, 2.857], [1.924, 2.608, 2.843], [1.87, 4.071, 0.992], [7.812, -0.084, 4.757], [-0.003, 1.25, 6.701], [1.931, 2.604, 6.718], [1.955, 3.92, 4.775], [-0.002, 5.544, 0.884], [-0.003, 6.86, 2.835], [1.923, 8.218, 2.815], [1.939, 9.624, 0.931], [7.811, 5.35, 4.755], [7.812, 6.74, 6.739], [1.929, 8.199, 6.69], [1.895, 9.602, 4.705], [3.908, -0.085, 0.949], [3.903, 1.342, 2.809], [5.883, 2.608, 2.821], [5.939, 4.074, 0.967], [3.906, -0.077, 4.762], [3.906, 1.316, 6.76], [5.88, 2.607, 6.713], [5.855, 3.916, 4.761], [3.905, 5.461, 0.959], [3.903, 6.928, 2.894], [5.885, 8.214, 2.82], [5.873, 9.624, 0.938], [3.906, 5.372, 4.769], [3.907, 6.808, 6.708], [5.882, 8.201, 6.699], [5.915, 9.6, 4.709], [-0.002, -0.086, 8.636], [-0.001, 1.274, 10.538], [1.934, 2.605, 10.492], [1.893, 3.992, 8.614], [7.813, -0.089, 12.446], [-0.006, 1.297, 14.377], [1.947, 2.672, 14.412], [1.956, 3.92, 12.416], [-0.001, 5.379, 8.631], [0.0, 6.845, 10.477], [1.934, 8.219, 10.488], [1.953, 9.652, 8.64], [7.812, 5.341, 12.415], [7.801, 6.769, 14.399], [1.94, 8.199, 14.354], [1.897, 9.595, 12.377], [3.908, -0.079, 8.636], [3.906, 1.335, 10.481], [5.878, 2.604, 10.494], [5.92, 3.991, 8.613], [3.909, -0.087, 12.442], [3.916, 1.338, 14.435], [5.87, 2.68, 14.424], [5.859, 3.917, 12.42], [3.907, 5.386, 8.654], [3.906, 6.907, 10.566], [5.88, 8.217, 10.511], [5.86, 9.649, 8.655], [3.911, 5.352, 12.456], [3.922, 6.798, 14.418], [5.877, 8.252, 14.427], [5.918, 9.591, 12.403], [7.779, 0.06, 16.417], [7.803, 1.485, 18.388], [1.954, 2.886, 18.375], [1.954, 4.16, 16.317], [7.814, 11.112, 20.375], [7.8, 1.466, 22.276], [1.909, 2.82, 22.299], [1.947, 4.28, 20.359], [7.814, 5.555, 16.421], [7.8, 7.042, 18.348], [1.95, 8.459, 18.404], [1.958, 9.761, 16.365], [7.768, 5.669, 20.368], [7.802, 7.046, 22.283], [1.955, 8.36, 22.262], [1.945, 9.757, 20.364], [3.948, 11.121, 16.43], [3.923, 1.487, 18.39], [5.865, 2.932, 18.441], [5.863, 4.155, 16.345], [3.909, 11.071, 20.335], [3.922, 1.467, 22.276], [5.905, 2.868, 22.256], [5.872, 4.28, 20.369], [3.91, 5.562, 16.427], [3.924, 7.041, 18.365], [5.866, 8.507, 18.361], [5.861, 9.787, 16.393], [3.959, 5.653, 20.382], [3.924, 7.047, 22.281], [5.864, 8.405, 22.307], [5.871, 9.759, 20.364], [7.768, 0.116, 24.211], [7.801, 1.471, 26.24], [1.956, 2.876, 26.252], [1.949, 4.263, 24.254], [7.814, 11.132, 28.243], [7.805, 1.41, 30.182], [1.903, 2.755, 30.152], [1.952, 4.264, 28.252], [7.814, 5.697, 24.213], [7.802, 7.031, 26.244], [1.949, 8.437, 26.299], [1.948, 9.769, 24.259], [7.771, 5.653, 28.248], [7.808, 6.99, 30.176], [1.953, 8.308, 30.074], [1.944, 9.781, 28.237], [3.961, 11.131, 24.255], [3.927, 1.467, 26.248], [5.865, 2.927, 26.307], [5.869, 4.261, 24.258], [3.909, 11.102, 28.223], [3.916, 1.42, 30.211], [5.91, 2.788, 30.103], [5.868, 4.265, 28.26], [3.911, 5.688, 24.202], [3.925, 7.033, 26.233], [5.87, 8.484, 26.236], [5.873, 9.77, 24.25], [3.957, 5.658, 28.248], [3.916, 7.021, 30.147], [5.863, 8.322, 30.076], [5.873, 9.78, 28.217]]}, "run_times": ["r²SCAN+rVV10 relaxation of a strained layer in VASP, 2 runs (32 atoms): 1,914 to 2,139 s each on 16 vCPUs (AMD EPYC).", "r²SCAN and HSE06 levels of a strained layer in VASP, 2 runs (32 atoms): 1,539 to 2,244 s each on 16 vCPUs (AMD EPYC).", "r²SCAN levels of a strained layer, without and with spin–orbit coupling, in VASP, 2 runs (32 atoms): 522 to 616 s each on 16 vCPUs (Intel Xeon).", "r²SCAN relaxation of the superlattice in VASP (128 atoms): 2,706 s on 60 vCPUs (AMD EPYC)."]}